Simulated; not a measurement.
{"fragment": "CCHCHCHC", "formula": "C5H3", "face": "C54-TiSi₂(131)", "about": "Part of a network of reactions for the thermal atomic layer deposition of TiSi2 on itself. The slab was cut from the crystal at rev-vdW-DF2's lattice (a = 4.805, b = 8.267, c = 8.541 Å), and is 7.5 Å thick, with its lowest 50% of atoms held and Si and Ti outermost. In rev-vdW-DF2 its surface energy is 10% above that of the lowest face that was tried, (111), at chemical potentials midway between those of the film's equilibria with its two neighbouring solids. In rev-vdW-DF2's tests of this slab with Cl, CO and an adatom, a finer k-mesh than the energies' moved an energy of adsorption by up to 0.01 eV (0.8%), a wider cell (where the site was the same) by 0.008 eV (0.5%), and more held layers by 0.01 eV (0.7%), where the percentages are of those energies' mean size. By rev-vdW-DF2's static energies this ending would take up more Si even at the film's Si-poor limit, so a lone fragment here binds to a face that would probably be partly covered. The film is taken to be this form of the crystal, though it may grow in another, or be amorphous.", "method": "Plane-wave PAW DFT. rev-vdW-DF2 made the structures and vibrations, from starts that learned potentials proposed, and r²SCAN+rVV10, optB88-vdW and RPBE are single points on those structures. optB88-vdW is close kin to rev-vdW-DF2, so their agreement shows little, and RPBE has no dispersion, so it binds large fragments too weakly. A star marks what is adsorbed. Each fragment is alone in its cell on a clean face, where a film that grows is crowded and rough. Energies are electronic, with no zero-point energy unless they say so. The slab is Ti24Si48, with its lowest 36 atoms held, in a cell of 1.11 nm² by 25 Å, with a dipole correction. Its k-mesh is 2×2 shifted for structures and 3×3 shifted for energies, which are extrapolated from a Gaussian smearing of 0.2 eV. Each energy had a search for lower electronic states. rev-vdW-DF2's also tested for a magnet, and the other methods have spin only where it found one. Free molecules and solids were relaxed in rev-vdW-DF2 too, in cells and meshes of their own, and each method has one cutoff for them and the slab. Atoms count as bonded within 1.22 times the sum of their covalent radii plus 0.1 Å, and hollows of different stacking aren't told apart. Wavenumbers are with the slab held still, so by the reduced mass the stretch of a bond to one of its atoms is too low, by up to about half where that atom is much the lighter.", "search": "The learned potential PET-MAD relaxed 112 starts, which were made by docking it at random sites. It then tried 96 changes to the lowest. Another learned potential relaxed 144 more starts. DFT relaxed 5 of the proposed structures.", "known_errors": ["Against 9 binding energies of H, O and small molecules on Ru, Rh and Ir, derived from measurements, the mean absolute error was 0.33 eV (29% of the mean size) in rev-vdW-DF2, 0.49 (43%) in r²SCAN+rVV10, 0.33 (29%) in optB88-vdW and 0.29 (25%) in RPBE. In rev-vdW-DF2, all of them were too strong. RPBE's error is mostly that of NH₃ and two alkanes, which it binds too weakly or not at all. In rev-vdW-DF2, 7 differences between them of over 0.2 eV (0.61 on average) were 25% off, and 100% had the right sign. So rev-vdW-DF2 missed our pass mark (0.2 eV and 25%, with differences under 50% off and 85% right in sign). Trends between faces are barely tested. No measured case had a halogen, a precursor or a large ligand, or was on Mo or a compound.", "A random 75 early fragments were searched again, about three times as hard and from another seed. In rev-vdW-DF2 that found a state over 0.1 eV lower (3% of a mean formation energy) in 6 of them, by at most 0.8 eV. The larger ones among them had had about 50 to 65 starts on PET-MAD, where later ones have 112."], "first_starts_that_became_something_else_on_PET-MAD": {"cyclo[CCCHCHCH]*": 8, "cyclo[CCH(CHC)CH]*": 2, "CHCHCHC* + C*": 1, "CCHCCHC* + H*": 1}, "formation_energy_eV": {"reaction": "5 CH4(g) → CCHCHCHC* + 8.5 H2(g)", "rev-vdW-DF2": 4.95, "r²SCAN+rVV10": 5.65, "optB88-vdW": 4.9, "RPBE": 6.68, "range": "1.78 eV, 32% of their mean size (0.75 eV without RPBE)", "signs": "agree"}, "in_rev-vdW-DF2": {"bonded": "C to 2 Si and 2 Ti (×2); C to 1 Ti (×3)", "bonds_to_the_slab_Å": {"C1–Si(s)": [1.91, 1.95], "C1–Ti(s)": [2.38, 2.67], "C2–Ti(s)": [2.37], "C4–Ti(s)": [2.41], "C6–Ti(s)": [2.38], "C8–Si(s)": [1.85, 1.87], "C8–Ti(s)": [2.31, 2.46]}, "own_bonds_Å": {"C1–C2": 1.44, "C2–H3": 1.1, "C2–C4": 1.42, "C4–H5": 1.09, "C4–C6": 1.41, "C6–H7": 1.1, "C6–C8": 1.45}, "bader_charge_e": -3.47, "bader_charges_e": {"C1": -1.48, "C2": -0.14, "H3": 0.03, "C4": -0.12, "H5": 0.04, "C6": -0.11, "H7": 0.04, "C8": -1.73}, "work_function_eV": {"clean": 4.38, "with_it": 4.21}, "d_band_centre_of_the_bonded_atoms_when_clean_eV": 1.04, "largest_move_of_a_slab_atom_Å": 0.52, "wavenumbers_cm-1": "180 184 280 318 413 436 445 535 603 690 762 833 870 914 969 1072 1181 1218 1335 1398 1434 3021 3023 3073", "poses_and_their_eV_above_it_on_the_structures_mesh": [["C to 2 Si and 2 Ti (×2); C to 1 Ti (×3)", 0.0], ["C to 2 Si and 1 Ti; C to 1 Ti (×2); C to 2 Ti; C to 2 Si and 2 Ti", 0.32], ["C to 2 Si and 2 Ti; C to 1 Ti (×3); C to 1 Si and 2 Ti", 0.38], ["C to 2 Si and 2 Ti; C to 1 Ti (×3); C to 2 Si and 1 Ti", 0.46], ["C to 3 Si and 2 Ti; C to 1 Ti (×3); C to 2 Si and 2 Ti", 0.54]], "structure_Å": "C1 0.00 0.00 0.70; C2 0.86 0.03 1.85; H3 1.17 -0.92 2.31; C4 1.47 1.20 2.38; H5 2.13 1.07 3.24; C6 1.42 2.49 1.81; H7 2.05 3.26 2.27; C8 0.71 2.81 0.59; Si(s) 0.75 -1.06 -0.75; Si(s) -0.54 1.64 -0.12; Ti(s) -1.33 -2.19 -0.04; Ti(s) 2.06 1.01 0.06; Ti(s) -0.74 4.45 -0.53; Si(s) 1.90 3.57 -0.64"}, "run_times": ["a search for a fragment's poses with the learned potential PET-MAD (80 atoms): 555 s on 16 vCPUs (AMD EPYC).", "relaxations with a learned potential, and not DFT (80 atoms): 26 s on one shared H100.", "rev-vdW-DF2 relaxation of a slab, 6 runs (72 to 80 atoms): 31 to 103 s each on 16 vCPUs (AMD EPYC, Intel Xeon).", "rev-vdW-DF2 single point on a slab, with a search for lower electronic states, 3 runs (72 to 80 atoms): 14 to 344 s each on 16 vCPUs (AMD EPYC).", "r²SCAN+rVV10 single point on a slab, with a search for lower electronic states, 2 runs (72 to 80 atoms): 104 to 193 s each on 16 vCPUs (AMD EPYC).", "optB88-vdW single point on a slab, with a search for lower electronic states, 2 runs (72 to 80 atoms): 31 to 128 s each on 16 vCPUs (AMD EPYC, Intel Xeon).", "RPBE single point on a slab, with a search for lower electronic states, 2 runs (72 to 80 atoms): 40 to 74 s each on 16 vCPUs (AMD EPYC, Intel Xeon).", "rev-vdW-DF2 force constants of an adsorbate by finite differences in the DFT code, 2 runs (80 atoms): 283 to 1,026 s each on 16 vCPUs (AMD EPYC, Intel Xeon)."]}